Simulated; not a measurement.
{"formula": "K2FeGe3Se8", "space_group": "P2_1", "property": "relaxed structure and ground state", "method": {"name": "r²SCAN+D4", "program": "dft", "in_general": "The crystal is relaxed with density functional theory in a plane-wave PAW code, using r²SCAN+D4, with spin. That is r²SCAN, a meta-GGA functional, with the D4 correction for dispersion forces. DFT starts from a learned potential's guess (PET-MAD or PET-OMat) where that lies near the starting structure, and from the starting structure too where the guess goes far. A few collinear magnetic orders are tried wherever a moment survives, and the relaxation keeps the starting symmetry unless such an order lowers it. All this is at 0 K, for perfectly ordered crystals, without zero-point energy, spin–orbit coupling or a Hubbard U. D4 adds an attraction between pairs of atoms, whose strength goes by their elements, their numbers of neighbours and their estimated charges, and a term for triples. For many elements the pairs' strength can change abruptly with the number of neighbours, which put steps of up to 40 meV per atom in the energies of their measured crystals as we scaled the cells. Such steps turned up with Be, Na, Mg, K, Ca, Cr, Mn, Fe, Co, Ni, Rb, Sr, Tc, Ru, Pd, In, Sn, Cs, Ba, Eu, Re, Os, Tl and Pb, though seldom with some of them. Smaller ones, of up to about 7 meV per atom, also turned up with some of the other elements, most often Mo and W."}, "notes": ["The dispersion term of r²SCAN+D4 can change abruptly with an atom's number of neighbours. As we scaled measured crystals' cells, this put steps of up to 12 meV per atom in the energies of some with K, and of up to 39 meV per atom in the energies of some with Fe. We didn't check this crystal or its elements' references for such a step. One could make its cell and energy wrong."], "values": {"volume_Å3_per_atom": 28.62, "density_g_per_cm3": 4.08, "formation_energy_eV_per_atom": -0.649, "band_gap_eV": 0.77, "least_direct_gap_eV": 0.83, "magnetic_order": "antiferromagnetic", "net_spin_moment_μB_per_formula_unit": 0.0, "largest_atomic_spin_moment_μB": 3.32}, "structure": {"cell": {"a": 7.426, "b": 12.35, "c": 17.608, "beta": 97.06}, "sites": [["K", "2a", 0.2178, 0, 0.0774], ["K", "2a", 0.2369, 0.6265, 0.5757], ["K", "2a", 0.247, 0.6725, 0.2056], ["K", "2a", 0.2516, 0.9622, 0.6953], ["Fe", "2a", 0.0096, 0.3159, 0.0909], ["Fe", "2a", 0.4471, 0.8229, 0.3908], ["Ge", "2a", 0.0456, 0.2969, 0.5974], ["Ge", "2a", 0.2517, 0.2715, 0.9269], ["Ge", "2a", 0.269, 0.2467, 0.2652], ["Ge", "2a", 0.2706, 0.3606, 0.4281], ["Ge", "2a", 0.3143, 0.3852, 0.77], ["Ge", "2a", 0.4839, 0.8369, 0.8917], ["Se", "2a", 0.0116, 0.8906, 0.5251], ["Se", "2a", 0.029, 0.1729, 0.1872], ["Se", "2a", 0.033, 0.7338, 0.0373], ["Se", "2a", 0.0587, 0.446, 0.6864], ["Se", "2a", 0.2079, 0.6886, 0.3927], ["Se", "2a", 0.2253, 0.9454, 0.8906], ["Se", "2a", 0.2256, 0.4325, 0.3003], ["Se", "2a", 0.2556, 0.4441, 0.0976], ["Se", "2a", 0.2749, 0.1981, 0.802], ["Se", "2a", 0.2948, 0.4572, 0.895], ["Se", "2a", 0.3, 0.1748, 0.3928], ["Se", "2a", 0.3093, 0.1935, 0.6011], ["Se", "2a", 0.4035, 0.922, 0.2682], ["Se", "2a", 0.439, 0.7275, 0.7755], ["Se", "2a", 0.4828, 0.9426, 0.5026], ["Se", "2a", 0.4985, 0.1999, 0.0099]], "relaxed_in": "r²SCAN+D4", "starting_structure": "a calculated one from the Materials Project", "before_relaxation": {"space_group": "P2_1", "cell": {"a": 7.582, "b": 12.625, "c": 17.846, "beta": 95.96}, "sites": [["K", "2a", 0.2229, 0, 0.0796], ["K", "2a", 0.2371, 0.6272, 0.5769], ["K", "2a", 0.2416, 0.6771, 0.2055], ["K", "2a", 0.258, 0.961, 0.6949], ["Fe", "2a", 0.0072, 0.3177, 0.0915], ["Fe", "2a", 0.4475, 0.8212, 0.3933], ["Ge", "2a", 0.0466, 0.2978, 0.5969], ["Ge", "2a", 0.2521, 0.2724, 0.9267], ["Ge", "2a", 0.2663, 0.2475, 0.2649], ["Ge", "2a", 0.2718, 0.3609, 0.4273], ["Ge", "2a", 0.3112, 0.3852, 0.7688], ["Ge", "2a", 0.4876, 0.8374, 0.8935], ["Se", "2a", 0.0084, 0.8927, 0.5247], ["Se", "2a", 0.0278, 0.1772, 0.1863], ["Se", "2a", 0.0289, 0.7333, 0.034], ["Se", "2a", 0.0569, 0.4449, 0.6875], ["Se", "2a", 0.2132, 0.6924, 0.3937], ["Se", "2a", 0.2235, 0.943, 0.8922], ["Se", "2a", 0.2246, 0.4322, 0.2998], ["Se", "2a", 0.2452, 0.4403, 0.0973], ["Se", "2a", 0.2774, 0.1991, 0.8014], ["Se", "2a", 0.2897, 0.4571, 0.894], ["Se", "2a", 0.2993, 0.1762, 0.3925], ["Se", "2a", 0.3161, 0.1976, 0.6], ["Se", "2a", 0.4106, 0.922, 0.2736], ["Se", "2a", 0.4441, 0.7281, 0.7779], ["Se", "2a", 0.4829, 0.9402, 0.5033], ["Se", "2a", 0.4987, 0.2022, 0.0069]]}}, "notes_on_the_results": {"notes": ["Relaxed K₂FeGe₃Se₈: space group P2_1, 56 atoms in the primitive cell, 28.62 Å³ per atom, 4.08 g/cm³", "Neighbours: K1 has 8 Se at 3.31 to 3.93 Å and 1 Fe at 3.95 Å [2 more Se at 4.41 to 4.44 Å]. K2 has 7 Se at 3.29 to 3.86 Å [1 more Se at 4.14 Å]. K3 has 7 Se at 3.27 to 3.87 Å and 1 Fe at 3.89 Å [2 more Se at 4.44 to 4.45 Å]. K4 has 8 Se at 3.36 to 3.99 Å and 1 Ge at 3.98 Å [1 more Se at 4.53 Å]. Fe1 and Fe2 have 4 Se at 2.40 to 2.47 Å [FeSe₄ tetrahedron, angles 95 to 118°]. Ge1, Ge2, Ge3, Ge4, Ge5 and Ge6 have 4 Se at 2.30 to 2.44 Å [GeSe₄ tetrahedron, angles 97 to 118°]. Se1, Se7 and Se9 have 2 Ge at 2.37 to 2.44 Å (83 to 100° apart) and 3 K at 3.41 to 3.89 Å. Se2, Se8 and Se12 have 1 Ge at 2.30 to 2.33 Å, 1 Fe at 2.40 to 2.44 Å (Ge–Se–Fe 96 to 105°) and 1 K at 3.31 to 3.41 Å. Se3 has 1 Ge at 2.33 Å, 1 Fe at 2.46 Å (Ge–Se–Fe 98°) and 3 K (1 at 3.27, 1 at 3.60 and 1 at 3.87 Å). Se4, Se11 and Se16 have 2 Ge at 2.37 to 2.41 Å (84 to 99° apart) and 1 K at 3.34 to 3.53 Å. Se5, Se6 and Se13 have 1 Ge at 2.32 to 2.34 Å, 1 Fe at 2.42 to 2.47 Å (Ge–Se–Fe 97 to 103°) and 2 K at 3.29 to 3.60 Å. Se10 has 2 Ge at 2.39 and 2.40 Å (83° apart) and 2 K at 3.63 and 3.93 Å. Se14 has 2 Ge at 2.38 and 2.44 Å (99° apart) and 2 K at 3.44 and 3.86 Å. Se15 has 1 Ge at 2.31 Å, 1 Fe at 2.45 Å (Ge–Se–Fe 99°) and 2 K at 3.48 and 3.99 Å. The shortest Ge–Ge distance is 3.18 Å and Fe–Ge 3.52 Å.", "DFT ends in this structure both from the starting structure and from a learned potential's guess.", "Formation energy: −0.649 eV per atom, from bcc K (space group Im-3m), ferromagnetic bcc Fe (space group Im-3m), Ge (space group Fd-3m) and trigonal Se (space group P3_121).", "Magnetism: antiferromagnetic, with no net moment. Spins are opposed in all of the Fe1–Fe1 pairs at 6.95 Å and in all of the Fe2–Fe2 pairs at 7.27 Å. The moments within atomic spheres, whose radii are about 0.4 of each atom's shortest bond and so grow with it, are Fe1 ±3.32, Fe2 ±3.32, Se2 ±0.04, Se3 ±0.04, Se5 ±0.04, Se6 ±0.04, Se8 ±0.04, Se12 ±0.05, Se13 ±0.04, Se15 ±0.04 μB. With these spins parallel, the net moment is 4.00 μB per formula unit, which counts the spin outside the spheres too.", "This is the lowest state found from 23 collinear starts. On the structure relaxed from parallel spins, rougher runs with fewer k-points give the states these energies in meV per Fe, by the share of pairs that are opposed: all of Fe1–Fe1 at 6.95 Å, none of Fe2–Fe2 at 7.27 Å, all of Fe1–Fe1 at 7.43 Å and all of Fe1–Fe2 at 8.44 Å, −4.5; this order (all of Fe1–Fe1 at 6.95 Å, all of Fe2–Fe2 at 7.27 Å, all of Fe1–Fe1 at 7.43 Å and all of Fe1–Fe2 at 8.44 Å), −4.5; none of Fe1–Fe1 at 6.95 Å, all of Fe2–Fe2 at 7.27 Å, all of Fe1–Fe1 at 7.43 Å and none of Fe1–Fe2 at 8.44 Å, −3.9; parallel, 0. With the full k-points, and relaxed only where that promised a gain, this state lies 4.5 meV per Fe below parallel spins. Relaxing this order promised next to no gain, so its structure is the one to which the parallel start relaxed. The list leaves out further states, from −3.8 up.", "Band gap (r²SCAN+D4): 0.77 eV, indirect. The least direct gap is 0.83 eV. That is in the zone of the magnetic cell, which is twice as large as the crystal's primitive cell and folds its bands."]}, "run_times": {"this_calculation": ["The learned potential PET-OMat, first guess at the structure, which DFT may not use (56 atoms): 21 s on 4 vCPUs (AMD EPYC).", "r²SCAN+D4 single point, 35 runs: from 41 s (56 atoms, 8 k-points, spin-polarised, light settings) to 4.2 min (112 atoms, 18 k-points, spin-polarised) on 16 vCPUs, summing to 60 min.", "r²SCAN+D4 relaxation, 2 runs (56 atoms, spin-polarised): 2.0 min (6 k-points, 6 steps) and 6.9 min (16 k-points, 8 steps) on 16 vCPUs (AMD EPYC).", "r²SCAN+D4 single point with band energies, 2 runs (112 atoms, 18 k-points, spin-polarised): 19 min (bands at 36 k-points) and 21 min (bands at 42 k-points) on 16 vCPUs (AMD EPYC).", "Together these used 29 vCPU-hours."]}}